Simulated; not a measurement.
{"property": "capture of carriers at a defect's level", "host": "SiGe, ordered as zinc blende (the real alloy is random)", "formula": "SiGe", "space_group": "F-43m", "defect": "P on a site of Si next to an interstitial H", "symbol": "P_Si–H_i", "level": "(+2/+1)", "method": "Every value is calculated by DFT, and not measured, in our plane-wave PAW DFT code. Each is under its method's name: the screened hybrid HSE06; DD-r²SCAN, which is r²SCAN with a share of 1/ε∞ = 0.081 of unscreened exact exchange; the middle-range hybrid HISS; or plain r²SCAN, whose gap is too narrow. The cell has 216 sites, on r²SCAN's lattice, with a shifted 2×2×2 k-mesh and smooth cutoffs centred on 480 eV (HSE06 and HISS) and 510 eV (DD-r²SCAN and r²SCAN). The defect's runs and the band edges take large frozen cores for Ge. Each charge's start came from a search of many sites, shapes and spins in r²SCAN and HSE06, on an earlier build. HSE06 relaxed those starts. To find two states that a downhill path joins, one charge's structure is then given the other charge and relaxed. Each method relaxed both states at those spins, and followed each along the line through the minima, with closed shells kept unpolarised. Lower electronic states were searched for at both minima's structures, and not at the other points. The points take a looser SCF tolerance than the default, which moved a test's energy by under 0.2 meV. Where the carrier leaves its orbital on the defect, the difference of the two curves is extended as a straight line. Levels have Kumagai and Oba's correction (Phys. Rev. B 89, 195205), and count from that method's own band edges. Cross-sections follow Alkauskas, Yan and Van de Walle (Phys. Rev. B 90, 075202), on each method's anharmonic curves. All take HSE06's electron–phonon coupling with the bands within 26 meV of the edge, uncorrected for the cell's charge, and a point charge's Sommerfeld factor at HSE06's harmonic mean mass. That analysis is by our own code. There is no spin–orbit coupling, dispersion term, vibrational entropy or narrowing of the gap by vibrations.", "lab_check": {"result": "This kind missed most of the marks that were set before it was compared with measurements. Only its levels passed. The figures are HSE06's, mostly for Si, Ge and GaN, and no gate oxide or silicon nitride was checked.", "levels": "Passed in HSE06 and DD-r²SCAN, and missed in the other two. 55 of 57 were found, and missed by 0.13 eV on average (10% of the gap), and by up to 0.67. DD-r²SCAN's missed by 0.13, HISS's by 0.18 and r²SCAN's by 0.28. Differences within a host missed by 0.14 eV, which is 90% of their mean size, though those over 0.2 eV had the right sign in 93% of pairs. The only three in oxides (Ga₂O₃ and ZnO) were all about 0.4 eV too shallow (34 to 71% of their depth). HSE06's gaps of GaN and AlN are 8% too narrow, and the other hybrids' 5 to 16% too wide. Oxides' gaps may be further off.", "relaxation_energies": "Missed. 20 were too large by 0.17 eV on average (53% of the measured mean), as an offset and not a factor, and the other hybrids' were larger still. In GaN about 0.07 eV of that comes from how the measured ones are defined. Changes within a host were good to 28%, and those over 0.1 eV had the right sign in 96% of pairs. Ten phonon energies were 37% too low, largely as they leave out the ions beyond the cell.", "light": "Missed. All 16 energies were too low, by 0.45 eV on average (17%; DD-r²SCAN's missed by 12% and HISS's by 11%) and by up to 1.3 in ZnO, though changes over 0.2 eV within a host all had the right sign. Ten widths in GaN were within 11% on average, but their order was unreliable.", "cross_sections": "Missed badly. 30 of 44 got a value. The 16 that release under three times their relaxation energy were off by a median factor of 10, and by up to 10⁵. The other 14 were off by a median factor of about 6,000, and by up to 10¹⁰ or more, nearly all too low, as were all 7 at attractive centres.", "barriers": "Missed. The cross-sections' own had a value for only 11, which missed by 0.02 eV on average, or as much as their size. Of the 16 classical barriers on the curves, 8 were under 0.1 eV, and the rest were 0.12 to 2.3 eV. So a high barrier or a small cross-section here doesn't show that the real capture is slow."}, "known_error": "A random sample, of 69 levels of 25 defects, was repeated in HSE06 in a cell about twice as large, at one k-point. In gaps over 2 eV the levels moved by 0.3% of the gap on average, the relaxation energies by 1.5% of their mean and the barriers by 5% of theirs. In narrower gaps those were 1.3%, 7% and 27%, the last mostly in a few cases. Cross-sections typically moved under twofold, but at worst by over 10⁵ (in Ge). By the later, fuller set of those repeats, about one in nine distances between the minima, and one in seven Huang–Rhys factors, moved by 10% or more. Searching 26 crossings in all coordinates changed their barriers by about 20% of their mean, and lowered 5 by over 0.1 eV. In a small cell, VASP's HSE06 repeated 172 sums of the two relaxation energies to 0.3% of their mean in the wider gaps, and to 0.5% in the narrower. In one more it ended in another electronic state, and was 55% higher. A barrier that rests on an extended curve is rough. Searching 61 defects again, with three times the random moves, found a lower state at 7 of their 183 stable charges (4%).", "definitions": "Q is the mass-weighted distance along the straight line from the higher charge's minimum (x = 0) to the lower's (x = 1). A charge's relaxation energy is its energy at the other's structure above its own minimum. Its phonon energy is from the cell's curvature along Q about that minimum, and its Huang–Rhys factor counts the phonons in its relaxation. A barrier on the curves is the least classical energy at which the two states meet, with the carrier at its band's edge. Tunnelling or a crossing off the line can make a real activation energy far lower, and a repulsive centre's field adds to it. Marcus's is (released − λ)²/4λ, for the mean relaxation energy λ, where the two are within twofold. A capture is inverted if it releases more than the final charge's relaxation energy. Light's energies are vertical ones, between the level and that band's edge. They're given where they lie in the gap and both charges keep the carrier on the defect, and don't show that it glows. A width is at half height, for a Gaussian. It takes one vibration along the line for all those in the cell, and so is narrower than they would give wherever soft and stiff ones both take part. A cross-section is for direct capture by many phonons alone, into one final structure, and is the coefficient over √(3kT/m), with the density-of-states mass. It leaves out capture through excited or hydrogen-like states, other vibrations, Auger capture and light, so a real one can be far larger. The carrier is taken to be in its band, though many oxides trap holes by themselves. A host's atom between the sites, with an empty site beside it, has sometimes just swung aside by about 1 Å, with its bonds whole. A small v is a vacancy.", "notes_with_values_in_HSE06_unless_they_name_another_method": ["Some of these results are doubtful; see the notes after them."], "band_gap_eV": {"HSE06": 1.09, "DD-r²SCAN": 1.1, "HISS": 1.35, "r²SCAN": 0.77}, "level_above_valence_band_eV": {"HSE06": 0.48, "DD-r²SCAN": 0.42, "HISS": 0.67, "r²SCAN": 0.24}, "distance_between_the_minima_u½Å": {"HSE06": 3.17, "DD-r²SCAN": 2.51, "HISS": 3.18, "r²SCAN": 1.96}, "longest_move_of_an_atom_Å": {"HSE06": 0.35, "DD-r²SCAN": 0.27, "HISS": 0.35, "r²SCAN": 0.2}, "states": [{"charge": 2, "net_spin_μB": 0, "structure_in_HSE06": "One H lies between the sites, with 1 Si at 1.59 Å and 1 Ge at 1.67 Å. One P lies on a 4-fold site of Si, with 4 Ge at 2.37 to 2.42 Å and 1 H at 2.97 Å. Those two atoms are 2.97 Å apart. Of the host's other atoms, these have drawn apart: Ge–Si from 2.40 to 3.23 Å.", "relaxation_energy_eV": {"HSE06": 0.32, "DD-r²SCAN": 0.23, "HISS": 0.37, "r²SCAN": 0.15}, "phonon_energy_meV": {"HSE06": 19, "DD-r²SCAN": 20, "HISS": 21, "r²SCAN": 19}, "Huang_Rhys_factor": {"HSE06": 17.0, "DD-r²SCAN": 12.0, "HISS": 18.0, "r²SCAN": 7.5}}, {"charge": 1, "net_spin_μB": 1, "structure_in_HSE06": "One H lies between the sites, with 1 Si at 1.52 Å. One P lies on a 4-fold site of Si, with 4 Ge at 2.34 to 2.41 Å. Those two atoms are 3.07 Å apart. Of the host's other atoms, these have drawn apart: Ge–Si from 2.40 to 3.46 Å.", "relaxation_energy_eV": {"HSE06": 0.1, "DD-r²SCAN": 0.09, "HISS": 0.12, "r²SCAN": 0.07}, "phonon_energy_meV": {"HSE06": 10, "DD-r²SCAN": 11, "HISS": 11, "r²SCAN": 12}, "Huang_Rhys_factor": {"HSE06": 9.8, "DD-r²SCAN": 7.9, "HISS": 11.0, "r²SCAN": 5.7}}], "electron_capture": {"reaction": "P_Si–H_i(+2) + e⁻ → P_Si–H_i(+1)", "centre": "attractive", "energy_released_eV": {"HSE06": 0.61, "DD-r²SCAN": 0.68, "HISS": 0.68, "r²SCAN": 0.53}, "barrier_on_the_curves_eV": {"HSE06": "not found, as the level stops moving", "DD-r²SCAN": "not found, as the level stops moving", "HISS": "not found, as the level stops moving", "r²SCAN": "not found, as the level stops moving"}, "emitted_light_eV": {"HSE06": 0.51, "DD-r²SCAN": 0.59, "HISS": 0.56, "r²SCAN": 0.46}, "its_width_at_0_K_eV": {"HSE06": 0.05, "DD-r²SCAN": 0.05, "HISS": 0.06, "r²SCAN": 0.05}, "absorbed_light_that_frees_the_carrier_eV": {"HSE06": 0.93, "DD-r²SCAN": 0.91, "HISS": 1.05, "r²SCAN": 0.68}, "no_cross_section": "The curves give none."}, "hole_capture": {"reaction": "P_Si–H_i(+1) + h⁺ → P_Si–H_i(+2)", "centre": "repulsive", "energy_released_eV": {"HSE06": 0.48, "DD-r²SCAN": 0.42, "HISS": 0.67, "r²SCAN": 0.24}, "barrier_on_the_curves_eV": {"HSE06": 0.01, "DD-r²SCAN": 0.02, "HISS": 0.04, "r²SCAN": 0.01}, "emitted_light_eV": {"HSE06": 0.16, "DD-r²SCAN": 0.19, "HISS": 0.31, "r²SCAN": 0.1}, "its_width_at_0_K_eV": {"HISS": 0.2}, "absorbed_light_that_frees_the_carrier_eV": {"HSE06": 0.58, "DD-r²SCAN": 0.51, "HISS": 0.8, "r²SCAN": 0.31}, "direct_multiphonon_cross_section_at_300_K_cm²": {"HSE06": 9e-17, "DD-r²SCAN": 5.9e-17, "HISS": 3.8e-17, "r²SCAN": 6.2e-17}, "its_range_among_the_hybrids_in_decades": 0.4, "in_HSE06": {"coupling_eV_per_u½Å": 0.0043, "coupling_taken_at": "P_Si–H_i(+2)", "Sommerfeld_factor_at_300_K": 0.082, "coefficient_at_300_K_cm³_per_s": 1.6e-09, "cross_section_cm²": {"150 K": 4.3e-17, "450 K": 1.1e-16}, "its_activation_energy_near_300_K_eV": 0.02}}, "agreement_between_methods": {"the_level_lies": {"in the gap's lower half": "HSE06, DD-r²SCAN, HISS and r²SCAN"}, "the_electron's_capture_is": {"inverted": "HSE06, DD-r²SCAN, HISS and r²SCAN"}, "the_hole's_capture_is": {"inverted": "HSE06, DD-r²SCAN, HISS and r²SCAN"}, "range_of_λ_among_the_hybrids_as_percent_of_its_mean": 43}, "atoms_in_HSE06": {"orbital_that_takes_the_carrier": "By Löwdin's projections at x = 0.5 and one k-point, which can make like atoms differ, it has 39% on Ge1 (mostly p) and 13% on Si1 (mostly p), and 8% on the half of the atoms that is furthest from the defect.", "bonds_and_near_distances_that_change_most_Å_from_+2_to_+1": ["Ge1–H1 1.668 → 1.940", "Si1–H1 1.590 → 1.523", "Ge1–P1 2.371 → 2.340", "Ge1–Si2 2.396 → 2.365", "Ge1–Si3 2.395 → 2.365", "Ge7–Si4 2.406 → 2.390"], "columns": "atom | place at x = 0, in Å from the defect's middle | move to x = 1, in Å | moments at x = 0 and 1, in μB", "nearest_atoms": ["P1 | -1.04 -0.26 1.03 | 0.00 -0.02 0.00 | 0.00 0.04", "H1 | 1.04 0.26 -1.03 | 0.02 0.18 -0.05 | 0.00 0.02", "Si1 | 2.02 -0.48 -2.04 | -0.07 0.07 0.06 | 0.00 0.07", "Ge1 | 0.16 1.39 -0.17 | -0.20 0.19 0.20 | 0.00 0.34", "Ge2 | -2.42 1.16 2.40 | 0.01 -0.02 -0.01 | 0.00 0.03", "Ge3 | -2.38 -1.65 -0.44 | 0.01 -0.02 0.00 | 0.00 0.02", "Ge4 | 0.43 -1.65 2.37 | 0.00 -0.02 -0.01 | 0.00 0.02", "Ge5 | 3.26 -1.71 -0.41 | -0.02 0.01 -0.02 | 0.00 0.01", "Ge6 | 0.40 -1.71 -3.27 | 0.02 0.01 0.01 | 0.00 0.01", "Si2 | 1.84 2.58 1.06 | 0.00 0.00 0.00 | 0.00 0.04", "Si3 | -1.07 2.58 -1.85 | 0.00 0.01 0.00 | 0.00 0.04", "Ge7 | 3.24 1.17 -3.25 | 0.00 -0.04 0.00 | 0.00 0.01", "Si4 | 4.60 -0.27 -4.61 | 0.01 0.00 -0.01 | 0.00 0.00"]}, "curves_in_HSE06": {"columns": "x | Q in u½Å | the cell's energy in eV above its own minimum, of P_Si–H_i(+2) | of P_Si–H_i(+1). Brackets mark a point that the curve leaves out, as one charge's electrons are changing their state there or before it, and a dash one that wasn't obtained.", "points": ["-1.99 | -6.30 | 2.593 | –", "-1.52 | -4.81 | 1.420 | –", "-1.07 | -3.38 | 0.638 | (0.763)", "-0.61 | -1.94 | 0.187 | (0.331)", "0.00 | 0.00 | 0.000 | 0.103", "0.25 | 0.79 | 0.025 | 0.061", "0.50 | 1.59 | 0.091 | 0.029", "0.75 | 2.38 | 0.190 | 0.008", "1.00 | 3.17 | 0.317 | 0.000", "1.87 | 5.92 | 0.914 | 0.124", "2.73 | 8.67 | (1.649) | 0.585", "3.57 | 11.31 | – | 1.396", "4.44 | 14.06 | – | 2.573"]}, "host_crystal": {"primitive_cell_Å": ["2.7734 -2.7734 0.0000", "-2.7734 0.0000 -2.7734", "2.7734 2.7734 0.0000"], "supercell_matrix": [[3, 6, 3], [3, 0, 3], [3, 0, -3]], "nearest_image_Å": 16.6, "means_over_directions_in_HSE06": {"optical_permittivity": 12.37, "static_permittivity": 12.4}, "masses_of_one_band_and_valley_in_HSE06": {"electron": {"density_of_states": 0.33, "harmonic_mean": 0.26}, "hole": {"density_of_states": 0.46, "harmonic_mean": 0.16}}}, "notes_on_the_results": {"notes_with_values_in_HSE06_unless_they_name_another_method": ["The search for starts, in HSE06 or r²SCAN, met a state a little under its own lowest P_Si–H_i(+2), at this charge or another, in which the host had rearranged further or another defect had formed. That state wasn't taken as a start.", "This P_Si–H_i(+1) lies 0.27 eV above the lowest that was found at that charge, and so is metastable. The level between the two charges' lowest states is at 0.21 eV from the valence band's edge.", "P_Si–H_i(+1) is never the lowest charge (a negative U), by at least 0.10 eV: +2 and 0 are equal at 0.11 eV from the valence band's edge.", "In the search for starts this pair at +2 lay above its separated parts at every Fermi level, so there it isn't bound, and would last only while they can't move.", "In HSE06, DD-r²SCAN, HISS and r²SCAN the level stops moving along the line before it reaches the conduction band. An excited state, which an extended curve may follow, or other motions could still take it there, so this doesn't show that electrons are captured slowly."]}, "run_times": ["HSE06 relaxation and search for lower electronic states in our DFT code, 4 runs (217 atoms): 46 to 88 s each on one H100.", "HSE06 in our DFT code: both charges' relaxations, the points of both curves, and the searches for lower electronic states (217 atoms): 511 s on one H100.", "HSE06 relaxation of the perfect supercell, and band edges in the primitive cell, in our DFT code (216 atoms): 21 s on one H200.", "HSE06 electron–phonon couplings with the band edges in our DFT code (217 atoms): 727 s on one H100.", "DD-r²SCAN in our DFT code: both charges' relaxations, the points of both curves, and the searches for lower electronic states (217 atoms): 751 s on one H100.", "DD-r²SCAN relaxation of the perfect supercell, and band edges in the primitive cell, in our DFT code (216 atoms): 23 s on one H200.", "HISS in our DFT code: both charges' relaxations, the points of both curves, and the searches for lower electronic states (217 atoms): 533 s on one H100.", "HISS relaxation of the perfect supercell, and band edges in the primitive cell, in our DFT code (216 atoms): 36 s on one H200.", "r²SCAN in our DFT code: both charges' relaxations, the points of both curves, and the searches for lower electronic states (217 atoms): 4,396 s on 32 vCPUs (Intel Xeon 6975P-C).", "r²SCAN relaxation of the perfect supercell, and band edges in the primitive cell, in our DFT code (216 atoms): 63 s on 32 vCPUs (AMD EPYC)."]}